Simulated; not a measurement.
{"formula": "BaIn(AsO4)2", "space_group": "C2/m", "property": "magnetocrystalline anisotropy and orbital moments", "method": {"name": "r²SCAN with spin–orbit coupling, by second variation with a local stand-in for r²SCAN's exchange–correlation kernel in the spins' response", "program": "dft", "known_error": "On 20 ferromagnetic metals in our tests, given their measured structures and orders, it had the measured easy direction for 15 and the anisotropy constant within a factor of two for 10, but another order can reverse its sign."}, "notes": ["These values belong to the calculated collinear order, which may well not be the real one, and another order would have others.", "The finest k-mesh has 1,944 points, with 110 empty bands and a smearing of 0.1 eV.", "An element's sites are numbered as they come in the structure.", "The remaining notes are on the crystal's structure and ground state.", "r²SCAN can give a metal moments that are too large, or that the real one lacks, and can choose the wrong order."], "caution": "The crystal's structure or ground state is in some doubt; see the notes after the results.", "structure": {"cell": {"a": 8.408, "b": 5.548, "c": 8.08, "beta": 94.29}, "sites": [["Ba", "2a", 0, 0, 0], ["In", "2c", 0, 0, 0.5], ["As", "4i", 0.3821, 0, 0.713], ["O", "4i", 0.2571, 0, 0.5347], ["O", "4i", 0.305, 0, 0.8971], ["O", "8j", 0.0055, 0.249, 0.2982]], "relaxed_in": "r²SCAN", "starting_structure": "a calculated one from the Alexandria database"}, "values": {"anisotropy_constant_MJ_per_m3": null}, "ground_state": {"method": "r²SCAN", "program": "dft", "energy_above_hull_meV_per_atom": 117, "magnetic_order": "ferromagnetic", "kind_of_order_is_decided_in_this_method": false}, "notes_on_the_results": {"notes": ["None of the figures below is given as a value, since it is an oxide or a halide that comes out as a metal, which is often false and then spoils the anisotropy.", "Spin–orbit coupling is added to the collinear state by second variation. In r²SCAN the spin moments within atomic spheres are O1 0.28, O2 0.06, O3 0.04 μB. The net spin moment gives μ₀M = 0.06 T.", "The easiest direction comes out as b. Spins along [−0.45 0 1] cost 0.0018 meV per magnetic atom more, and along [1 0 0.54], the hardest, 0.0033. The barrier between the first two is K = 0.0031 MJ/m³, to within about 0.0002 from the k-points and their smearing.", "Orbital moments within atomic spheres, in second variation, with the spins along b and then along [−0.45 0 1], and positive where parallel to the atom's spin: O2 0.000 and 0.002 μB.", "The remaining notes are on the crystal's structure and ground state.", "The magnetic order is undecided, since the lowest states are too close to rank with confidence.", "The ground state's Fermi level lies about 0.5 eV below a gap of about 3.5 eV, with 1 hole between them for every 12 atoms. The crystal's carriers and moments are those of holes in its anions' p bands. A functional without exact exchange spreads such holes too far, and so can a hybrid on the same symmetric structure. A real crystal would probably trap them, on single anions or in bonds between two, and not be a magnetic metal."]}, "run_times": {"this_property": ["r²SCAN single point with force-theorem magnetic anisotropy, 2 runs (12 atoms, 243 k-points, spin-polarised): 64 s and 3.1 min (1,944-point k-mesh for the non-self-consistent bands) on 16 vCPUs (AMD EPYC).", "pymatgen, Ewald sums of magnetic dipoles: 1 s on 4 vCPUs (AMD EPYC).", "Together these used 66 vCPU-minutes."]}}